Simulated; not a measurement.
{"formula": "BaAu4In2", "space_group": "I4/mcm", "property": "optical response and colour of a metal", "method": {"name": "r²SCAN", "program": "dft", "known_error": "In our tests on 21 metals, its reflectance near 633 nm missed the measured one by 4 percentage points in the median, but by 19 to 28 in copper, TiN and AuAl₂, and in an earlier test by 38 in VN."}, "notes": ["The spectrum is that of independent particles, without local fields or spin–orbit coupling. The free electrons' damping isn't calculated, but taken as 0.1 eV. The transitions between bands are smeared by 0.1 eV, and their lifetimes, which would smooth peaks and dips, are left out.", "A reflectance is a flat surface's at normal incidence, and the colour is that of its mirror reflection in daylight. They and ε are means over polarisations. The film is free-standing and has that mean ε, and the sunlight is AM1.5G. The sphere is far smaller than the wavelength, and a value for a range is a mean over photon energy. The dip is the lowest clear local minimum from 390 to 750 nm, and its place is only rough.", "r²SCAN puts the filled d bands of Au too high, so any transitions from them begin too low, in a true metal by some tenths of an eV.", "The lowest plasmon is taken as the first energy at which ε₁ rises through zero with an ε₂ under 2, or under 5 if that zero is sharp. The strongest peak of energy loss can lie far higher. Over 8 eV ε₁ often grazes zero, so the plasmon can be many eV wide, and another zero could have counted. Its energy hasn't been tested against measurement."], "structure": {"cell": {"a": 8.817, "c": 8.456}, "sites": [["Ba", "4a", 0, 0, 0.25], ["Au", "16l", 0.149, 0.649, 0.1647], ["In", "8h", 0.3542, 0.8542, 0]], "relaxed_in": "r²SCAN", "starting_structure": "a calculated one from the Alexandria database"}, "values": {"unscreened_plasma_energy_of_free_electrons_eV": 5.24, "least_unscreened_plasma_energy_over_polarisations_eV": 4.59, "polarisation_of_plasmon_and_onset": "along c", "lowest_plasmon_eV": 8.96, "interband_onset_eV": null, "reflectance_percent": {"450 nm": 60, "550 nm": 58, "633 nm": 59, "650 nm": 58}, "permittivity_at_633_nm": {"ε1": -5.7, "ε2": 22}, "dip_in_reflectance": {"wavelength_nm": 700, "reflectance_percent": 55}, "interband_ε2": {"0.5 eV": 46, "0.75 eV": 26, "1 eV": 14, "1.25 eV": 17, "1.5 eV": 19, "2 eV": 21, "3 eV": 7.7, "5 eV": 4.4}, "plasmonic_quality_−ε1/ε2_at_633_nm": 0.26, "colour_CIELAB": {"L*": 81, "a*": 1, "b*": -1, "C*": 2}, "sunlight_absorbed_by_an_opaque_piece_percent": 37, "daylight_through_a_10_nm_film_percent": 24, "width_of_hyperbolic_range_eV": 0.0, "absorption_of_a_small_sphere_in_water_um2_per_um3": {"400 to 700 nm": 19, "700 to 1350 nm": 6.9}, "mean_interband_ε2_from_800_to_2500_nm": 22}, "ground_state": {"method": "r²SCAN", "program": "dft", "energy_above_hull_meV_per_atom": 47, "magnetic_order": "none"}, "notes_on_the_results": {"notes": ["The free electrons' plasma energy is 5.24 eV (4.6 across c and 6.3 along c). The plasmon is given for light polarised along c, where the crystal conducts best. That polarisation's ε₁ first rises through zero at 1.47 eV, but with an ε₂ of 17 that is too damped to count as a plasmon. The lowest zero that is sharp, or has little loss, is the plasmon at 8.96 eV.", "Up to 8 eV, the mean ε₂ of the transitions between bands has a local peak of 23 at 1.9 eV. For light polarised along c, the ε₂ of the transitions between bands is already over 1 at 0.3 eV, the lowest energy that is looked at, so no onset is given. A clear window, in which it stays under 1 just above the plasmon, is looked for only where the plasmon lies under 5 eV.", "At 633 nm, by axis, ε is −2.0 + 18i across c and −13 + 30i along c. Depending on the polarisation, it reflects 54% across c and 69% along c, a contrast of 14 points by the unrounded values.", "The absorption of a small sphere of it in water has no strong, clear peak between 0.5 and 5 eV, but rises to 102 μm² per μm³ by 5 eV. The sphere's plasmon needs ε₁ near −3.5 and a small ε₂.", "From 6.00 eV to 6.72 eV, ε₁ is negative for one polarisation and positive for another, and that is the widest of several such stretches. But to count as hyperbolic it has to be larger in size than ε₂ in both, and no such range is 0.05 eV wide. Within that stretch it comes nearest at 6.36 eV, where ε is 0.55 + 4.0i across c and −0.71 + 3.1i along c."]}, "run_times": {"this_property": ["r²SCAN single point with independent-particle optics (14 atoms, 192 k-points, 216 bands, k·p interpolation between the k-points): 4.4 min on 4 vCPUs (Intel Xeon)."]}}